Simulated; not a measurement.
{"formula": "CsTiBr3", "space_group": "C2/m", "property": "relaxed structure and formation energy", "method": {"name": "r²SCAN+U+rVV10 (U = 1.4 eV on Ti)", "program": "dft", "known_error": "On oxides and halides with a U in our tests, it missed measured formation enthalpies by 0.03 eV per atom and volumes by 2% on average. Its competing phases and elements may have used any of our builds. Put on one zero, their energies agreed within 0.13 meV per atom in nine of ten, but about one magnetic run in fifty ended in another state."}, "notes": ["The hull is built from a list of measured and predicted phases of these elements, in the same method. Most of those were relaxed by a learned potential and then loosely by DFT, which in a few left the potential's cell as it was.", "The energies of the metals with a U, and of O₂, F₂ and Cl₂, each have a shift that is fitted to measured formation enthalpies.", "A label such as Ti1 counts that element's sites, in the structure's order.", "The crystal's structure is within 0.1 Å of space group P6_3/mmc.", "The formation energy is relative to bcc Cs, Ti's fitted energy and solid Br₂.", "Our list of phases has no other structure of this formula, so none was compared.", "Its gap is called direct or indirect in the zone of the magnetic cell, which is twice as large as the crystal's primitive cell and folds its bands.", "In our tests on five chlorides and bromides, the gap in r²SCAN with a U was up to 1.5 eV too narrow.", "r²SCAN+U+rVV10 can choose the wrong magnetic order, or give one to a crystal that really has none.", "With a U, an order of the d orbitals can distort a crystal far more than it really does."], "caution": "Some of these results are doubtful; see the notes after them.", "values": {"formation_energy_eV_per_atom": -1.755, "energy_above_hull_meV_per_atom": 0, "band_gap_eV": 1.9, "gap_is_direct": false, "least_direct_gap_eV": 1.94, "density_g_per_cm3": 4.33, "volume_Å3_per_atom": 32.26, "magnetic_order": "antiferromagnetic", "kind_of_order_is_decided_in_this_method": false, "net_moment_μB_per_formula_unit": 0.0, "dimensions_of_bonding": 3, "is_polar": false, "nearest_neighbours_Å": {"Ti–Br": 2.69, "Cs–Br": 3.78}, "neighbours": {"Cs": "12 Br at 3.78 to 3.96 Å [CsBr₁₂ anticuboctahedron]", "Ti1": "6 Br at 2.71 Å and 2 Ti at 3.25 Å [TiBr₆ octahedron]", "Ti2": "6 Br (4 at 2.69 and 2 at 2.71 Å) and 2 Ti at 3.25 Å [TiBr₆ octahedron]", "Br1": "2 Ti at 2.71 Å (74° apart) and 4 Cs (2 at 3.78, 1 at 3.90 and 1 at 3.96 Å)", "Br2": "2 Ti at 2.69 and 2.71 Å (74° apart) and 4 Cs at 3.78 to 3.95 Å"}, "lowest_mixture_of_other_formulas": [{"formula": "TiBr2", "space_group": "P-3m1", "share_of_atoms": 0.6, "formation_energy_eV_per_atom": -1.465, "structure_is_from": "the Materials Project"}, {"formula": "CsBr", "space_group": "Pm-3m", "share_of_atoms": 0.4, "formation_energy_eV_per_atom": -2.06, "structure_is_from": "the Materials Project"}], "energy_above_that_mixture_meV_per_atom": -53}, "measured": ["Measured at an unlisted temperature, in space group P6_3/mmc: a = 7.656 Å and c = 6.357 Å (Zeitschrift für Kristallographie 208, 370, 1993; COD 8103963). The relaxed volume is the same. The relaxed crystal is less symmetric than the measured one: its cell's shape differs by strains of up to 2.1%, and its atoms are displaced by up to 0.04 Å.", "Measured on CsTiBr3 (P63/mmc): volume 32.27 Å³/atom (diffraction)."], "structure": {"cell": {"a": 13.143, "b": 7.563, "c": 6.491, "beta": 90.43}, "sites": [["Cs", "4i", 0.3331, 0, 0.2499], ["Ti", "2a", 0, 0, 0], ["Ti", "2c", 0, 0, 0.5], ["Br", "4i", 0.165, 0, 0.7528], ["Br", "8j", 0.0818, 0.2482, 0.2539]], "relaxed_in": "r²SCAN+U+rVV10 (U = 1.4 eV on Ti)", "before_relaxation": {"source": "a measured one from the Crystallography Open Database", "space_group": "P6_3/mmc", "cell": {"a": 7.656, "c": 6.357}, "sites": [["Cs", "2c", "1/3", "2/3", 0.25], ["Ti", "2a", 0, 0, 0], ["Br", "6h", 0.837, 0.674, 0.25]]}}, "notes_on_the_results": {"notes": ["DFT reaches this structure both by itself and after a learned potential has taken the relaxation's first steps. No distortion of lower symmetry was looked for, except any that an order of spins or orbitals brings, so the crystal may be unstable against one.", "The crystal's relaxation began in space group P6_3/mmc with 10 atoms in the primitive cell, and didn't keep that symmetry.", "Through its 6 Br, each Ti shares faces with 2 Ti. That count leaves out Cs.", "The magnetic order is undecided, since the lowest states are too close to rank with confidence.", "The gap depends on the order: in r²SCAN+U+rVV10 and on the same k-points, another state, with a net moment of 2.0 μB per formula unit, has a gap that is 0.12 eV narrower.", "Occupations of the d shells' natural orbitals, out of 1 for each spin, with U = 1.4 eV on Ti: Ti2, majority 0.99, 0.92, 0.17, 0.15, 0.05 and minority 0.14, 0.13, 0.05, 0.04 × 2; Ti1, majority 0.99 × 2, 0.14 × 2, 0.12 and minority 0.12 × 2, 0.04, 0.03 × 2.", "The electrons with a U may settle in several states, and this is the lowest that a search found in this cell. The orbitals with a U have less symmetry than the starting structure, and the atoms were free to follow."]}, "run_times": {"relaxation_and_ground_state": ["r²SCAN+U+rVV10 single point, 4 runs (10 atoms, 36 k-points, spin-polarised): 25 s to 3.1 min each on 4 vCPUs (AMD EPYC), summing to 5.3 min.", "r²SCAN+U+rVV10 search for the lowest filling of the orbitals, 5 runs (spin-polarised, light settings): from 31 s (20 atoms, 4 k-points) to 3.5 min (10 atoms, 12 k-points) on 4 vCPUs (AMD EPYC), summing to 11 min.", "r²SCAN+U+rVV10 single point, 16 runs (10 atoms): from 8 s (30 k-points, light settings) to 22 s (36 k-points, spin-polarised) on 4 vCPUs (AMD EPYC), summing to 4.0 min.", "r²SCAN+U+rVV10 single point, 10 runs (spin-polarised, light settings): from 6 s (20 atoms, 8 k-points) to 29 s (40 atoms, 8 k-points) on 16 vCPUs (AMD EPYC), summing to 2.0 min.", "r²SCAN+U+rVV10 relaxation, 8 runs (spin-polarised): from 7 s (10 atoms, 3×3×3 k-mesh, 2 steps) to 38 s (20 atoms, 72 k-points, 2 steps) on 16 vCPUs (AMD EPYC), summing to 2.2 min.", "r²SCAN+U+rVV10 single point with band energies, 2 runs (20 atoms, 72 k-points, spin-polarised): 38 s (bands at 62 k-points) and 58 s (bands at 52 k-points) on 16 vCPUs (AMD EPYC).", "Together these used 2.9 vCPU-hours."]}}